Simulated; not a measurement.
{"formula": "RbK5Br6", "space_group": "C2/m", "property": "effective masses", "method": {"name": "r²SCAN+rVV10 without spin–orbit coupling or phonons, as the bare bands' conductivity masses, averaged over each edge's carriers at 300 K", "program": "The DFT code and BoltzTraP2 26.3.1", "known_error": "We have no test on bands as narrow as its holes', whose masses depend strongly on the functional, and whose real carriers often hop as small polarons, while in our tests the electrons' masses of 12 semiconductors were 8% off HSE06's."}, "notes": ["A carrier's mass is the harmonic mean over directions.", "The distance to the next band is the least at one k-point, among the states within 0.1 eV of the edge.", "The remaining notes are on the crystal's structure and ground state.", "The gap of a halide in r²SCAN+rVV10 is typically 25 to 35% too narrow, by our tests."], "structure": {"cell": {"a": 8.077, "b": 13.987, "c": 8.074, "beta": 109.49}, "sites": [["Rb", "2a", 0, 0, 0], ["K", "2d", 0, 0.5, 0.5], ["K", "4g", 0, 0.3329, 0], ["K", "4h", 0, 0.1649, 0.5], ["Br", "4i", 0.2563, 0, 0.746], ["Br", "8j", 0.2446, 0.3296, 0.7456]], "relaxed_in": "r²SCAN+rVV10", "starting_structure": "a calculated one from the Alexandria database"}, "values": {"electron_mass_mₑ": 0.39, "electron_density_of_states_mass_mₑ": 0.38, "effective_density_of_conduction_states_at_300_K_per_cm3": 5.9e+18, "conduction_bottom_at": "Γ", "distance_to_the_next_conduction_band_eV": 1.86, "hole_mass_mₑ": 3.1, "hole_masses_by_direction_mₑ": {"at 4° from [101]": 3.0, "along b": 3.0, "at 4° from [10−1]": 3.1}, "hole_density_of_states_mass_mₑ": 5.3, "effective_density_of_valence_states_at_300_K_per_cm3": 3.1e+20, "valence_top_at": "Γ", "distance_to_the_next_valence_band_eV": 0.0}, "ground_state": {"method": "r²SCAN+rVV10", "program": "dft", "energy_above_hull_meV_per_atom": 3, "magnetic_order": "none"}, "notes_on_the_results": {"notes": ["Three bands meet at the valence top, to within 5 meV."]}, "run_times": {"this_property": ["r²SCAN+rVV10 single point with band energies, 5 runs (12 atoms, 3×3×3 k-mesh): from 7 s (bands at 39 k-points) to 23 s (bands at 320 k-points) on 16 vCPUs (AMD EPYC), summing to 71 s.", "r²SCAN+rVV10 single point with band energies (12 atoms, 3×3×3 k-mesh, bands at 5 k-points): 22 s on 4 vCPUs (Intel Xeon).", "BoltzTraP2, band interpolation and Boltzmann transport (12 atoms, 14 bands, 534 irreducible k-points): 26 s on 4 vCPUs (Intel Xeon).", "Together these used 22 vCPU-minutes."]}}